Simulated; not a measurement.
{"series": "Ir(CH2CHCH2)2* + O* → Ir(CH2CHCH2)(CH2CHCH)* + OH*, on the clean faces of conductors", "what_changes": "the face", "about": "These values are gathered from the members' own records, and the series may have further members that aren't given here. A pair of members is compared in the methods that have both. The methods disagree on it if two put it in opposite orders, each by more than any stated margin, and it's otherwise too close to tell if one is within that margin. Signs are counted likewise. A percentage is null where the mean size is within the margin. Agreement between methods doesn't show that they're right.", "quantities": [{"quantity": "the reaction's energy, in eV", "methods_and_checks": ["Plane-wave PAW DFT. rev-vdW-DF2 made the structures and vibrations, from starts that learned potentials proposed, and r²SCAN+rVV10, optB88-vdW and RPBE are single points on those structures. optB88-vdW is close kin to rev-vdW-DF2, so their agreement shows little, and RPBE has no dispersion, so it binds large fragments too weakly. A star marks what is adsorbed. Each fragment is alone in its cell on a clean face, where a film that grows is crowded and rough. Energies are electronic, with no zero-point energy unless they say so. Against 9 binding energies of H, O and small molecules on Ru, Rh and Ir, derived from measurements, the mean absolute error was 0.33 eV (29% of the mean size) in rev-vdW-DF2, 0.49 (43%) in r²SCAN+rVV10, 0.33 (29%) in optB88-vdW and 0.29 (25%) in RPBE. In rev-vdW-DF2, all of them were too strong. RPBE's error is mostly that of NH₃ and two alkanes, which it binds too weakly or not at all. In rev-vdW-DF2, 7 differences between them of over 0.2 eV (0.61 on average) were 25% off, and 100% had the right sign. So rev-vdW-DF2 missed our pass mark (0.2 eV and 25%, with differences under 50% off and 85% right in sign). Trends between faces are barely tested. No measured case had a halogen, a precursor or a large ligand, or was on Mo or a compound. In all 26 whole reactions that were checked against tabulated enthalpies (of metal halides, carbonyls and RuO₄), all four methods put the way from the gaseous precursor to the film too far uphill, by a mean 1.6 to 1.9 eV a molecule (47% to 57% of the mean size). Their spread doesn't show this error, and how it's shared among the steps is unknown."], "members": [{"member": "Ir(100)", "rev-vdW-DF2": -0.45, "r²SCAN+rVV10": -0.52, "optB88-vdW": -0.39, "RPBE": -0.59}, {"member": "Ir(111)", "rev-vdW-DF2": -0.08, "r²SCAN+rVV10": -0.18, "optB88-vdW": -0.04, "RPBE": -0.05}, {"member": "Ir(211)", "rev-vdW-DF2": -0.11, "r²SCAN+rVV10": -0.21, "optB88-vdW": -0.03, "RPBE": -0.03}], "agreement": {"margin": 0.05, "all methods but RPBE": {"on_each_member's_sign": {"agree": 1, "disagree": 0, "too_close_to_tell": 2}, "on_each_pair's_order": {"agree": 2, "disagree": 0, "too_close_to_tell": 1}}, "all methods": {"on_each_member's_sign": {"agree": 1, "disagree": 0, "too_close_to_tell": 2}, "on_each_pair's_order": {"agree": 2, "disagree": 0, "too_close_to_tell": 1}}, "r²SCAN+rVV10 against rev-vdW-DF2": {"on_each_member's_sign": {"agree": 3, "disagree": 0}, "on_each_pair's_order": {"agree": 2, "disagree": 0, "too_close_to_tell": 1}, "mean_difference": -0.09, "mean_absolute_difference_as_percent_of_the_mean_size": 42.2, "mean_absolute_difference_in_changes_between_members_as_percent_of_their_mean_size": 8.1}, "optB88-vdW against rev-vdW-DF2": {"on_each_member's_sign": {"agree": 1, "disagree": 0, "too_close_to_tell": 2}, "on_each_pair's_order": {"agree": 2, "disagree": 0, "too_close_to_tell": 1}, "mean_difference": 0.06, "mean_absolute_difference_as_percent_of_the_mean_size": 28.1, "mean_absolute_difference_in_changes_between_members_as_percent_of_their_mean_size": 10.8}, "RPBE against rev-vdW-DF2": {"on_each_member's_sign": {"agree": 1, "disagree": 0, "too_close_to_tell": 2}, "on_each_pair's_order": {"agree": 2, "disagree": 0, "too_close_to_tell": 1}, "mean_difference": -0.01, "mean_absolute_difference_as_percent_of_the_mean_size": 39.1, "mean_absolute_difference_in_changes_between_members_as_percent_of_their_mean_size": 59.5}}}, {"quantity": "the barrier, as the rise from the reactants to the highest of them, the top and the products, in eV", "methods_and_checks": ["Plane-wave PAW DFT. rev-vdW-DF2 made the structures and vibrations, from starts that learned potentials proposed, and r²SCAN+rVV10, optB88-vdW and RPBE are single points on those structures. optB88-vdW is close kin to rev-vdW-DF2, so their agreement shows little, and RPBE has no dispersion, so it binds large fragments too weakly. A star marks what is adsorbed. Each fragment is alone in its cell on a clean face, where a film that grows is crowded and rough. Energies are electronic, with no zero-point energy unless they say so. Against 15 barriers of small molecules on Ru, Rh, Ir and NiAl, derived from measurements (three are those of functionals that match molecular beams, one of them RPBE), the mean absolute error was 0.41 eV (46% of the mean size) in rev-vdW-DF2, 0.50 (55%) in r²SCAN+rVV10, 0.35 (39%) in optB88-vdW and 0.16 (18%) in RPBE. On average rev-vdW-DF2 put the 7 from the gas 0.56 eV (77%) too low, the 5 splittings on the surface 0.29 eV (31%) too low and the 3 recombinations 0.28 eV (22%) too high. In rev-vdW-DF2, 29 differences between them of over 0.2 eV (0.87 on average) were 58% off, and 86% had the right sign. So rev-vdW-DF2 missed our pass mark (0.2 eV and 25%, with differences under 50% off and 85% right in sign). RPBE met it. Trends between faces are barely tested. No measured case had a halogen, a precursor or a large ligand, or was on Mo or a silicide. In all 26 whole reactions that were checked against tabulated enthalpies (of metal halides, carbonyls and RuO₄), all four methods put the way from the gaseous precursor to the film too far uphill, by a mean 1.6 to 1.9 eV a molecule (47% to 57% of the mean size). Their spread doesn't show this error, and how it's shared among the steps is unknown."], "members": [{"member": "Ir(100)", "rev-vdW-DF2": 0.79, "r²SCAN+rVV10": 0.77, "optB88-vdW": 0.94, "RPBE": 0.88}, {"member": "Ir(111)", "rev-vdW-DF2": 1.13, "r²SCAN+rVV10": 1.22, "optB88-vdW": 1.18, "RPBE": 1.2}, {"member": "Ir(211)", "rev-vdW-DF2": 1.46, "r²SCAN+rVV10": 1.56, "optB88-vdW": 1.52, "RPBE": 1.59}], "agreement": {"margin": 0.05, "all methods but RPBE": {"on_each_member's_sign": {"agree": 3, "disagree": 0}, "on_each_pair's_order": {"agree": 3, "disagree": 0}}, "all methods": {"on_each_member's_sign": {"agree": 3, "disagree": 0}, "on_each_pair's_order": {"agree": 3, "disagree": 0}}, "r²SCAN+rVV10 against rev-vdW-DF2": {"on_each_member's_sign": {"agree": 3, "disagree": 0}, "on_each_pair's_order": {"agree": 3, "disagree": 0}, "mean_difference": 0.0567, "mean_absolute_difference_as_percent_of_the_mean_size": 6.2, "mean_absolute_difference_in_changes_between_members_as_percent_of_their_mean_size": 17.9}, "optB88-vdW against rev-vdW-DF2": {"on_each_member's_sign": {"agree": 3, "disagree": 0}, "on_each_pair's_order": {"agree": 3, "disagree": 0}, "mean_difference": 0.0867, "mean_absolute_difference_as_percent_of_the_mean_size": 7.7, "mean_absolute_difference_in_changes_between_members_as_percent_of_their_mean_size": 14.9}, "RPBE against rev-vdW-DF2": {"on_each_member's_sign": {"agree": 3, "disagree": 0}, "on_each_pair's_order": {"agree": 3, "disagree": 0}, "mean_difference": 0.0967, "mean_absolute_difference_as_percent_of_the_mean_size": 8.6, "mean_absolute_difference_in_changes_between_members_as_percent_of_their_mean_size": 9.0}}}]}